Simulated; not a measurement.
{"formula": "CsAg2CrCl8", "space_group": "P-1", "property": "relaxed structure and formation energy", "method": {"name": "r²SCAN+U+rVV10 (U = 1 eV on Cr)", "program": "dft", "known_error": "On oxides and halides with a U in our tests, it missed measured formation enthalpies by 0.03 eV per atom and volumes by 2% on average. Its competing phases and elements may have used any of our builds. Put on one zero, their energies agreed within 0.13 meV per atom in nine of ten, but about one magnetic run in fifty ended in another state."}, "notes": ["A learned potential took the relaxation's first steps, and DFT finished it. No distortion of lower symmetry was looked for, except any that an order of spins or orbitals brings, so the crystal may be unstable against one.", "The hull is built from a list of measured and predicted phases of these elements, in the same method. Most of those were relaxed by a learned potential and then loosely by DFT, which in a few left the potential's cell as it was.", "The energies of the metals with a U, and of O₂, F₂ and Cl₂, each have a shift that is fitted to measured formation enthalpies.", "A label such as Cl1 counts that element's sites, in the structure's order.", "The formation energy is relative to bcc Cs, fcc Ag, Cr's fitted energy and Cl₂'s fitted energy.", "Our list of phases has no other structure of this formula, so none was compared.", "Its gap is called direct or indirect in the zone of the magnetic cell, which is twice as large as the crystal's primitive cell and folds its bands.", "r²SCAN+U+rVV10 can choose the wrong magnetic order, or give one to a crystal that really has none."], "caution": "Some of these results are doubtful; see the notes after them.", "values": {"formation_energy_eV_per_atom": -1.102, "energy_above_hull_meV_per_atom": 58, "band_gap_eV": 0.46, "gap_is_direct": false, "least_direct_gap_eV": 0.49, "density_g_per_cm3": 3.55, "volume_Å3_per_atom": 26.7, "magnetic_order": "antiferromagnetic", "kind_of_order_is_decided_in_this_method": true, "net_moment_μB_per_formula_unit": 0.0, "dimensions_of_bonding": 3, "is_polar": false, "nearest_neighbours_Å": {"Cr–Cl": 2.35, "Ag–Cl": 2.45, "Cs–Cl": 3.49}, "neighbours": {"Cs": "12 Cl (8 at 3.49 to 3.58 and 4 at 4.08 to 4.26 Å) [2 more Cl at 4.91 Å]", "Ag": "6 Cl (4 at 2.45 to 2.48, 1 at 2.97 and 1 at 3.32 Å) and 1 Cr at 3.30 Å", "Cr": "6 Cl (2 at 2.35 and 4 at 2.36 Å) [CrCl₆ octahedron]", "Cl1": "1 Cr at 2.35 Å, 2 Ag at 2.97 and 3.32 Å and 2 Cs at 3.49 and 4.08 Å", "Cl2": "1 Cr at 2.36 Å, 1 Ag at 2.47 Å (Cr–Cl–Ag 86°) and 1 Cs at 4.26 Å", "Cl3": "1 Cr at 2.36 Å, 1 Ag at 2.45 Å (Cr–Cl–Ag 87°) and 1 Cs at 3.56 Å", "Cl4": "2 Ag at 2.45 and 2.48 Å (92° apart) and 2 Cs at 3.53 and 3.58 Å"}, "shortest_distances_of_other_pairs_Å": {"Ag–Ag": 3.55}, "lowest_mixture_of_other_formulas": [{"formula": "CsAgCl3", "space_group": "I4/mmm", "share_of_atoms": 0.417, "formation_energy_eV_per_atom": -1.346, "structure_is_from": "the Materials Project"}, {"formula": "CrCl3", "space_group": "R-3", "share_of_atoms": 0.333, "formation_energy_eV_per_atom": -1.428, "structure_is_from": "the Materials Project"}, {"formula": "Ag3Cl5", "space_group": "C2/m", "share_of_atoms": 0.222, "formation_energy_eV_per_atom": -0.551, "structure_is_by_analogy": true}, {"formula": "Cl2", "share_of_atoms": 0.028}], "energy_above_that_mixture_meV_per_atom": 58}, "structure": {"cell": {"a": 6.281, "b": 6.529, "c": 8.117, "alpha": 75.84, "beta": 83.5, "gamma": 90.8}, "sites": [["Cs", "1a", 0, 0, 0], ["Ag", "2i", 0.4203, 0.496, 0.2179], ["Cr", "1g", 0, 0.5, 0.5], ["Cl", "2i", 0.1111, 0.5207, 0.7632], ["Cl", "2i", 0.25, 0.2386, 0.4766], ["Cl", "2i", 0.2678, 0.7612, 0.3583], ["Cl", "2i", 0.4912, 0.2297, 0.0541]], "relaxed_in": "r²SCAN+U+rVV10 (U = 1 eV on Cr)", "before_relaxation": {"source": "a calculated one from the Alexandria database", "space_group": "P-1", "cell": {"a": 6.357, "b": 6.849, "c": 8.599, "alpha": 77.35, "beta": 83.07, "gamma": 89.85}, "sites": [["Cs", "1a", 0, 0, 0], ["Ag", "2i", 0.4218, 0.498, 0.2158], ["Cr", "1g", 0, 0.5, 0.5], ["Cl", "2i", 0.1314, 0.4994, 0.7421], ["Cl", "2i", 0.2361, 0.252, 0.4525], ["Cl", "2i", 0.252, 0.7483, 0.3648], ["Cl", "2i", 0.4926, 0.2434, 0.0443]]}}, "notes_on_the_results": {"notes": ["Through its 6 Cl, Ag shares a face with 1 Cr, an edge with 1 Ag, and corners with 2 Ag (Ag–Cl–Ag 174°) and 1 Cr. Through its 6 Cl, Cr shares faces with 2 Ag, and corners with 2 Ag. That count leaves out Cs.", "Occupations of the d shells' natural orbitals, out of 1 for each spin, with U = 1 eV on Cr: Cr, majority 0.99, 0.98 × 2, 0.39, 0.37 and minority 0.26, 0.25, 0.09 × 2, 0.07.", "The electrons with a U may settle in several states, and this is the lowest that a search found in this cell.", "The crystal has moments on Ag, which has no U, and in our tests on such compounds the gap in r²SCAN+U+rVV10 was typically a third of HSE06's."]}, "run_times": {"relaxation_and_ground_state": ["The learned potential PET-OMat, first guess at the structure, which DFT may not use (12 atoms): 10 s on 4 vCPUs (Intel Xeon).", "r²SCAN+U+rVV10 single point, 42 runs: from 7 s (12 atoms, 72 k-points, light settings) to 80 s (24 atoms, 64 k-points, spin-polarised) on 16 vCPUs, summing to 17 min.", "r²SCAN+U+rVV10 search for the lowest filling of the orbitals (12 atoms, 8 k-points, spin-polarised, light settings): 97 s on 4 vCPUs (Intel Xeon).", "r²SCAN+U+rVV10 search for the lowest filling of the orbitals (24 atoms, 8 k-points, spin-polarised, light settings): 20 s on 16 vCPUs (Intel Xeon).", "r²SCAN+U+rVV10 relaxation, 2 runs (spin-polarised): 35 s (12 atoms, 60 k-points, 6 steps) and 84 s (24 atoms, 36 k-points, 5 steps) on 16 vCPUs (Intel Xeon).", "r²SCAN+U+rVV10 single point with band energies, 2 runs (24 atoms, 64 k-points, spin-polarised): 1.7 min (bands at 139 k-points) and 2.6 min (bands at 82 k-points) on 16 vCPUs (Intel Xeon).", "Together these used 6.3 vCPU-hours."]}}